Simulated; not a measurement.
{"formula": "Ag5Au2Zn", "space_group": "Pbam", "property": "relaxed structure and formation energy", "method": {"name": "r²SCAN", "program": "dft", "known_error": "On alloys and other crystals with few anions or none in our tests, it missed measured formation enthalpies by 0.05 eV per atom and volumes by 1.5% on average. Its competing phases and elements may have used any of our builds. Put on one zero, their energies agreed within 0.13 meV per atom in nine of ten, but about one magnetic run in fifty ended in another state."}, "notes": ["A learned potential took the relaxation's first steps, and DFT finished it. No distortion of lower symmetry was looked for, except any that an order of spins or orbitals brings, so the crystal may be unstable against one.", "The values with spin–orbit coupling rest on a further run, with no atom moved. All the others leave it out.", "The hull is built from a list of measured and predicted phases of these elements, in the same method. Most of those were relaxed by a learned potential and then loosely by DFT, which in a few left the potential's cell as it was.", "In our tests the cohesive energies of 22 transition metals missed by 0.4 eV per atom on average, and a compound carries its elements' errors in proportion.", "The states at the Fermi level are averaged over about 0.1 eV.", "A label such as Ag1 counts that element's sites, in the structure's order.", "The formation energy is relative to fcc Ag, fcc Au and hcp Zn.", "Our list of phases has no other structure of this formula, so none was compared."], "values": {"formation_energy_eV_per_atom": -0.077, "energy_above_hull_meV_per_atom": 17, "cohesive_energy_eV_per_atom": 2.91, "band_gap_eV": 0.0, "states_at_fermi_level_per_eV_per_atom": 0.28, "unenhanced_sommerfeld_coefficient_mJ_per_K2_per_mol_of_atoms": 0.65, "density_g_per_cm3": 12.26, "volume_Å3_per_atom": 16.91, "magnetic_order": "none", "formation_energy_with_spin_orbit_eV_per_atom": -0.077, "band_gap_with_spin_orbit_eV": 0.0, "states_at_fermi_level_with_spin_orbit_per_eV_per_atom": 0.28, "dimensions_of_bonding": 3, "is_polar": false, "nearest_neighbours_Å": {"Au–Zn": 2.77, "Ag–Ag": 2.84}, "neighbours": {"Ag1": "6 Ag (4 at 2.84 and 2 at 2.92 Å), 2 Zn at 2.89 Å and 4 Au at 2.91 Å [cuboctahedron]", "Ag2": "7 Ag (2 at 2.84, 4 at 2.89 and 1 at 2.92 Å), 1 Zn at 2.85 Å and 4 Au (2 at 2.90 and 2 at 2.94 Å) [cuboctahedron]", "Ag3": "6 Ag (4 at 2.84 and 2 at 2.89 Å), 4 Au at 2.84 to 2.93 Å and 2 Zn at 2.95 Å [cuboctahedron]", "Au": "2 Zn at 2.77 Å and 10 Ag at 2.84 to 2.94 Å [cuboctahedron]", "Zn": "4 Au at 2.77 Å and 8 Ag (2 at 2.85, 2 at 2.89 and 4 at 2.95 Å) [cuboctahedron]"}, "shortest_distances_of_other_pairs_Å": {"Au–Au": 3.78}, "lowest_mixture_of_other_formulas": [{"formula": "Ag3Au", "space_group": "Pm-3m", "share_of_atoms": 0.4, "formation_energy_eV_per_atom": -0.059, "structure_is_from": "the Materials Project"}, {"formula": "AgAuZn", "space_group": "P6_3/mmc", "share_of_atoms": 0.375, "formation_energy_eV_per_atom": -0.169, "structure_is_by_analogy": true}, {"formula": "Ag8Au", "space_group": "I4/mmm", "share_of_atoms": 0.225, "formation_energy_eV_per_atom": -0.03, "structure_is_from": "Alexandria"}], "energy_above_that_mixture_meV_per_atom": 17}, "structure": {"cell": {"a": 5.779, "b": 11.534, "c": 4.058}, "sites": [["Ag", "2a", 0, 0, 0], ["Ag", "4g", 0.0207, 0.2531, 0], ["Ag", "4h", 0.2321, 0.8722, 0.5], ["Au", "4h", 0.2272, 0.618, 0.5], ["Zn", "2c", 0, 0.5, 0]], "relaxed_in": "r²SCAN", "before_relaxation": {"source": "a calculated one from the Alexandria database", "space_group": "Pbam", "cell": {"a": 5.929, "b": 11.938, "c": 3.964}, "sites": [["Ag", "2a", 0, 0, 0], ["Ag", "4g", 0.0137, 0.2506, 0], ["Ag", "4h", 0.2407, 0.8741, 0.5], ["Au", "4h", 0.2318, 0.6185, 0.5], ["Zn", "2c", 0, 0.5, 0]]}}, "notes_on_the_results": {"notes": ["The relaxed crystal is itself among the listed phases, one from Alexandria.", "No lower state came from starting with parallel spins."]}, "run_times": {"relaxation_and_ground_state": ["The learned potential PET-MAD, first guess at the structure, which DFT may not use (16 atoms): 17 s on 4 vCPUs (AMD EPYC).", "r²SCAN single point, 2 runs (16 atoms): 32 s (32 k-points, spin-polarised) and 34 s (150 k-points, light settings) on 4 vCPUs (Intel Xeon).", "r²SCAN single point, 3 runs (16 atoms): from 11 s (150 k-points, spin-polarised, light settings) to 29 s (324 k-points) on 16 vCPUs (Intel Xeon), summing to 64 s.", "r²SCAN relaxation, 2 runs (16 atoms): 25 s (140 k-points, 5 steps) and 46 s (324 k-points, 4 steps) on 16 vCPUs (Intel Xeon).", "r²SCAN single point with band energies (16 atoms, 180 k-points, bands at 156 k-points): 16 s on 16 vCPUs (AMD EPYC).", "r²SCAN single point with density of states (16 atoms, 64 k-points, 512-point k-mesh for the density of states): 20 s on 16 vCPUs (Intel Xeon).", "r²SCAN+SOC single point with density of states (16 atoms, 64 k-points, 512-point k-mesh for the density of states): 59 s on 16 vCPUs (Intel Xeon).", "Together these used 67 vCPU-minutes."]}}